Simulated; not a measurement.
{"property": "formation energy and charge levels of a defect in a 2D semiconductor or insulator", "host": "monolayer GeSe (puckered)", "formula": "GeSe", "defect": "an adatom of H", "symbol": "H_ad", "series": ["Adatoms on monolayer GeSe, with what is put in changing", "Monolayers with H as an adatom, with the host changing"], "method": "Plane-wave PAW DFT in our DFT code, on a free-standing monolayer that repeats only in its plane, with no symmetry and no vibrations. r²SCAN+rVV10 made 99 rough relaxations in a cell of 48 sites at one k-point, from different sites, remade bonds, random moves and net spins, and from the lowest neutral shapes among 120 relaxations in the learned potential PET-MAD and in another. r²SCAN+rVV10 relaxed the lowest few at each charge in the main cell of 100 sites at Γ, and HSE06, which has no dispersion here, relaxed the lowest few of those, and each charge's shape at the next. r²SCAN+rVV10 also tried HSE06's lowest. rev-vdW-DF2 relaxed only r²SCAN+rVV10's lowest, or failing that HSE06's. Each of these three functionals has its own lattice, which is held. Forces were brought under 0.025 eV/Å. The charges from −2 to +2 were tried. The screened hybrid is a single point on HSE06's structure. It is r²SCAN with a share of exact exchange that follows the sheet's calculated screening, from 8% at short range to 100% at long range. Spin–orbit coupling is only in the values that name it, which are single points with any moment along the normal. Each listed charge's lowest state in the main cell was tested by our DFT code's search for lower electronic states. A charged cell is corrected to a lone defect by our own form of the dielectric-slab correction (after Komsa and others, Phys. Rev. X 4, 031044), with r²SCAN+rVV10's static polarisabilities and the far atoms' potentials.", "lab_check_and_known_error": "This kind missed its lab check for levels, sites and ionisation energies, and passed it for the type of doping. The levels were measured by tunnelling in Mo and W dichalcogenides on substrates, while these sheets are free, and are themselves uncertain by 0.1 to 0.35 eV. With spin–orbit shifts added, HSE06's one-electron levels missed 21 measured depths by 0.30 eV on average (14% of the gap, against a mark of 10%), mostly by being shallower, and ordered 87% of clearly different pairs rightly. Its charge transition levels missed 12 by 0.29 eV (15%), the screened hybrid's by 0.27 (14%), and both ordered only 55% rightly. HSE06 had the measured type of doping in 24 of 26 cases, and the site, shape or spin in 10 of 14, some of them measured on thicker crystals, and two hosts' ionisation energies missed by 3% on average. Before doubtful measurements were set aside those were 25 of 29, 10 of 15 and, for three hosts, 6%. No formation energy was checked against a measurement. In r²SCAN+rVV10, and mostly in Mo and W dichalcogenides, a cell about twice as large moved formation energies and levels by 0.02 eV on average (under 1% of the mean energy or gap), though a shallow carrier's can move by 0.2. In that functional VASP repeated 49 formation energies to 0.02 eV on average (0.7% of their mean size), and 99 levels to under 0.01 eV (0.3% of the gap). In 59 cases from across this kind, a search with three times the starts found an HSE06 state that was over 0.1 eV lower (4% of a typical gap) at 10 of 195 charges, by up to 0.85 eV, though at none in a Mo or W dichalcogenide.", "definitions": "A defect counts as named while its guests stay near their sites and no other atom leaves its own by most of a bond. Other defects of the same atoms, such as swaps, weren't searched in full. Charge transition levels are thermodynamic, between the lowest shapes and spins found at each charge, and include the weakly screened energy of charging a sheet in vacuum. Of the band gaps, only the screened hybrid's and G₀W₀'s have that energy too, so a level just beyond another method's edge (a negative depth) can be inside a free sheet's gap. The screened hybrid's depths can be a few tenths of an eV too large, as its gap is mostly wider than G₀W₀'s and lacks spin–orbit coupling. A substrate or a dielectric would narrow the gap, and make donors and acceptors shallower. A carrier spreads over the cell if its mean weight on the outer half of the atoms is over 60% of that on all. A charge that is only such a carrier isn't counted, and a method that doesn't hold a charge has no value for its levels. A defect that is positive at mid-gap acts as a donor, and one that is negative as an acceptor, while a neutral one may still be a deep trap. There two charges are given where a level lies within 0.1 eV, and a neutral defect's spread carrier counts as given up. The screening length is 2π times the in-plane polarisability. One-electron levels are Kohn–Sham eigenvalues above that method's valence band, aligned by the far atoms with no charge correction. They're among the ten bands on either side of the last filled one, less those that spread over the cell. Without spin or spin–orbit coupling each holds two electrons. HSE06's solid reservoirs have r²SCAN+rVV10's cells, which are scaled to its own minimum unless they hold layers, chains or molecules. In a limit that is rich in one of the host's elements, the monolayer sets the other's, and no further compound is considered. A method in which the monolayer is unstable against its elements has no such limits. Heights count from the bent sheet, and nearest atoms are in Å from the defect's middle, with z along the normal. Moments are Hirshfeld's. A small v is a vacancy.", "notes": ["H_ad(0) is counted, in r²SCAN+rVV10 and the runs that start from it, with another shape. There: One H lies 1.56 Å beyond the sheet's outer plane of atoms, in line with a site of Ge along the normal, with 1 Ge at 1.58 Å. The sheet bends by 0.1 Å across the cell.", "H_ad(0) ended with another shape in rev-vdW-DF2 than it started with.", "H_ad(-1) bends or strains the whole cell, so its energy depends on the cell's size.", "H_ad(-1) ended with another shape in rev-vdW-DF2 than it started with.", "At the charge +2, r²SCAN+rVV10 didn't hold a further hole at the defect.", "At the charge -2, r²SCAN+rVV10 didn't hold a further electron at the defect."], "host_values": {"lattice_constants_Å": {"HSE06": [3.798, 4.605], "r²SCAN+rVV10": [3.765, 4.633], "rev-vdW-DF2": [3.96, 4.285]}, "bonds_in_HSE06_Å": {"Ge–Se": [2.52, 2.57]}, "band_gap_eV": {"HSE06": 1.91, "screened hybrid": 2.65, "r²SCAN+rVV10": 1.61, "rev-vdW-DF2": 1.19, "r²SCAN+rVV10 with spin–orbit coupling": 1.57, "G₀W₀ from r²SCAN, on HSE06's structure": 2.65}, "valence_band_from_the_vacuum_eV": {"HSE06": -5.12, "screened hybrid": -5.51, "r²SCAN+rVV10": -4.99, "rev-vdW-DF2": -4.71, "r²SCAN+rVV10 with spin–orbit coupling": -4.97}, "static_screening_length_in_r²SCAN+rVV10_Å": 46.0, "carriers_trapped_by_the_perfect_sheet": {"about": "In the same cells and methods, the sheet with no defect was searched for a pair of holes or of electrons that traps itself, from joined atoms and broken bonds, and in HSE06 for a single carrier, from a few distortions. A positive depth means that they are lower trapped than in the band, and a negative one that the state is metastable. No barrier to trapping was calculated, and none of this was checked against a measurement.", "states": [{"carriers": "an electron", "structure_in_HSE06": "No bond is made or broken. The largest moment is 0.23 μB, on Ge.", "transition": "(0/-1)", "below_the_conduction_band_eV": {"HSE06": -0.34, "screened hybrid": 0.04}}, {"carriers": "two electrons", "structure_in_HSE06": "Of the host's atoms, these have drawn together: Ge–Ge from 3.94 to 2.61 Å, Ge–Se from 3.45 to 2.61 Å and Ge–Se from 3.45 to 2.74 Å. Of the host's atoms, these have drawn apart: Ge–Se from 2.57 to 3.12 Å, Ge–Se from 2.57 to 3.16 Å and Ge–Se from 2.57 to 3.47 Å. The sheet bends by 0.3 Å across the cell.", "transition": "(0/-2)", "below_the_conduction_band_eV": {"HSE06": -0.17, "screened hybrid": 0.22, "r²SCAN+rVV10": -0.33}}]}, "formation_energy_eV_per_formula_unit": {"HSE06": -0.36, "r²SCAN+rVV10": -0.17, "rev-vdW-DF2": -0.29}}, "formation_energy_when_neutral_eV": {"caution": "Some of these results are doubtful; see the notes after them.", "from H₂ gas": {"HSE06": 1.09, "r²SCAN+rVV10": 1.0, "rev-vdW-DF2": 0.99}, "notes_on_the_results": {"caution": ["In rev-vdW-DF2 a carrier spreads over the cell, unlike in HSE06. At the charge 0, r²SCAN+rVV10 has another shape or spin than HSE06, and rev-vdW-DF2 starts from that."]}}, "energy_released_as_the_free_neutral_atom_joins_the_sheet_eV": {"HSE06": 1.17, "r²SCAN+rVV10": 1.33, "rev-vdW-DF2": 1.44}, "charge_with_the_Fermi_level_at_mid_gap": {"HSE06": "+1 or -1", "screened hybrid": "+1 or -1", "r²SCAN+rVV10": "+1 or -1", "rev-vdW-DF2": "+1 or -1"}, "charges_stable_within_the_gap": {"HSE06": [1, -1], "screened hybrid": [1, -1]}, "charge_transition_levels": [{"transition": "(+1/0)", "caution": "Some of these results are doubtful; see the notes after them.", "from_the_vacuum_eV": {"HSE06": -3.92, "screened hybrid": -4.02, "r²SCAN+rVV10": -4.09, "rev-vdW-DF2": -4.29, "r²SCAN+rVV10 with spin–orbit coupling": -4.1}, "above_the_valence_band_eV": {"HSE06": 1.19, "screened hybrid": 1.5, "r²SCAN+rVV10": 0.89, "rev-vdW-DF2": 0.42, "r²SCAN+rVV10 with spin–orbit coupling": 0.87}, "below_the_conduction_band_eV": {"HSE06": 0.71, "screened hybrid": 1.16, "r²SCAN+rVV10": 0.71, "rev-vdW-DF2": 0.77, "r²SCAN+rVV10 with spin–orbit coupling": 0.69}, "notes_on_the_results": {"caution": ["In rev-vdW-DF2 a carrier spreads over the cell, unlike in HSE06. At the charge 0, r²SCAN+rVV10 has another shape or spin than HSE06, and rev-vdW-DF2 starts from that. In HSE06 the charge 0 is never the lowest (negative U)."]}}, {"transition": "(0/-1)", "caution": "Some of these results are doubtful; see the notes after them.", "from_the_vacuum_eV": {"HSE06": -4.33, "screened hybrid": -4.33, "r²SCAN+rVV10": -4.23, "rev-vdW-DF2": -3.92, "r²SCAN+rVV10 with spin–orbit coupling": -4.23}, "above_the_valence_band_eV": {"HSE06": 0.79, "screened hybrid": 1.19, "r²SCAN+rVV10": 0.76, "rev-vdW-DF2": 0.79, "r²SCAN+rVV10 with spin–orbit coupling": 0.74}, "below_the_conduction_band_eV": {"HSE06": 1.12, "screened hybrid": 1.47, "r²SCAN+rVV10": 0.85, "rev-vdW-DF2": 0.4, "r²SCAN+rVV10 with spin–orbit coupling": 0.82}, "notes_on_the_results": {"caution": ["In rev-vdW-DF2 a carrier spreads over the cell, unlike in HSE06. At the charge 0, r²SCAN+rVV10 has another shape or spin than HSE06, and rev-vdW-DF2 starts from that. In HSE06 the charge 0 is never the lowest (negative U)."]}}, {"transition": "(+1/-1)", "from_the_vacuum_eV": {"HSE06": -4.12, "screened hybrid": -4.17, "r²SCAN+rVV10": -4.16, "rev-vdW-DF2": -4.11, "r²SCAN+rVV10 with spin–orbit coupling": -4.16}, "above_the_valence_band_eV": {"HSE06": 0.99, "screened hybrid": 1.34, "r²SCAN+rVV10": 0.83, "rev-vdW-DF2": 0.6, "r²SCAN+rVV10 with spin–orbit coupling": 0.81}, "below_the_conduction_band_eV": {"HSE06": 0.92, "screened hybrid": 1.31, "r²SCAN+rVV10": 0.78, "rev-vdW-DF2": 0.58, "r²SCAN+rVV10 with spin–orbit coupling": 0.76}}], "agreement_of_the_methods": "HSE06, r²SCAN+rVV10 and rev-vdW-DF2 agree on the sign of the formation energy from the elements, and span 0.10 eV, or 9% of the largest. HSE06, screened hybrid, r²SCAN+rVV10 and rev-vdW-DF2 agree on its charge at mid-gap, though a level lies close to there. From the vacuum, the 4 functionals' (+1/0) levels span 0.37 eV, or 19% of HSE06's gap. From the vacuum, the 4 functionals' (0/-1) levels span 0.41 eV, or 21% of HSE06's gap. From the vacuum, the 4 functionals' (+1/-1) levels span 0.06 eV, or 3% of HSE06's gap.", "states": [{"charge": 1, "method": "HSE06", "net_spin_μB": 0, "structure": "One H lies 0.84 Å beyond the sheet's outer plane of atoms, in line with a site of Se on the sheet's far side along the normal, with 1 Ge at 1.52 Å.", "Bader_charges_e": ["H -0.26"], "one_electron_levels_in_the_gap_eV": {"HSE06": [], "r²SCAN+rVV10 with spin–orbit coupling": []}, "charge_correction_eV": 0.59, "nearest_atoms": ["H 0.00 0.00 2.10", "Ge 0.00 -1.00 0.96", "Se 1.90 2.26 1.19", "Se -1.90 2.26 1.19", "Se 1.92 -2.40 1.16", "Se -1.92 -2.39 1.16", "Se 0.00 -0.02 -1.19"]}, {"charge": 0, "method": "HSE06", "net_spin_μB": 1, "structure": "One H lies 0.60 Å beyond the sheet's outer plane of atoms, in line with a site of Se on the sheet's far side along the normal, with 1 Ge at 1.55 Å.", "largest_moments_μB": ["Ge 0.20", "Se 0.19", "Se 0.17", "Se 0.09", "Ge 0.06"], "Bader_charges_e": ["H -0.31"], "one_electron_levels_in_the_gap_eV": {"HSE06": ["0.67: up, filled, 55% on Se, 43% on Ge", "1.46: down, empty, 49% on Se, 48% on Ge"], "r²SCAN+rVV10 with spin–orbit coupling": ["0.35: filled", "1.01: empty"]}, "nearest_atoms": ["H 0.00 0.00 1.81", "Ge 0.05 -1.05 0.67", "Se 1.84 2.40 1.11", "Se -2.02 -2.32 1.14", "Se -1.95 2.42 1.09", "Se 2.03 -2.51 1.40", "Se -0.10 0.33 -1.45", "Ge 3.80 -0.61 1.36"], "next_states_found": [{"higher_by_eV": {"HSE06": 0.02}, "net_spin_μB": 1, "structure": "One H lies 1.56 Å beyond the sheet's outer plane of atoms, in line with a site of Ge along the normal, with 1 Ge at 1.58 Å."}, {"higher_by_eV": {"HSE06": 0.44}, "net_spin_μB": 1, "structure": "One H lies 0.32 Å beyond the sheet's outer plane of atoms, bridging two atoms, with 2 Ge at 1.79 Å. Of the host's atoms, these have drawn apart: Ge–Se from 2.57 to 3.04 Å and Ge–Se from 2.57 to 3.07 Å. The sheet bends by 0.6 Å across the cell."}]}, {"charge": -1, "method": "HSE06", "net_spin_μB": 0, "structure": "One Ge lies 1.10 Å inwards and 0.50 Å sideways from a site of Ge, with 1 H at 1.54 Å, 2 Se at 2.44 Å and 1 Ge at 2.56 Å. From it, that site's other neighbours are 1 Se at 3.14 Å. One H lies 0.11 Å outwards and 0.59 Å sideways from a site of Ge, with 1 Ge at 1.54 Å. Of the host's atoms, these have drawn together: Ge–Se from 3.45 to 2.72 Å. Of the host's atoms, these have drawn apart: Ge–Se from 2.57 to 3.12 Å. The sheet bends by 0.3 Å across the cell.", "Bader_charges_e": ["Ge +0.75", "H -0.31"], "one_electron_levels_in_the_gap_eV": {"HSE06": [], "r²SCAN+rVV10 with spin–orbit coupling": []}, "charge_correction_eV": 0.55, "nearest_atoms": ["Ge -0.12 -0.48 0.00", "H 0.12 0.48 1.19", "Se -0.39 1.08 -1.86", "Se -2.21 -1.53 0.71", "Ge 1.52 -2.19 -0.97", "Se 1.60 2.93 0.96", "Se 1.96 -2.31 1.49", "Ge -2.23 -2.49 -1.62", "Se -2.18 2.99 0.88", "Ge 3.60 -0.34 1.39", "Ge 1.79 2.39 -1.48", "Se -0.29 -4.06 -1.17", "Se 3.42 0.40 -1.08", "Ge -4.06 0.25 0.90"], "next_states_found": [{"higher_by_eV": {"HSE06": 0.07}, "net_spin_μB": 0, "structure": "One H lies 0.31 Å beyond the sheet's outer plane of atoms, bridging two atoms, with 2 Ge at 1.78 and 1.80 Å. Of the host's atoms, these have drawn apart: Ge–Se from 2.57 to 3.04 Å. The sheet bends by 0.5 Å across the cell."}, {"higher_by_eV": {"HSE06": 0.14}, "net_spin_μB": 0, "structure": "One H lies 2.07 Å beyond the sheet's outer plane of atoms, leaning from its nearest atom, with 1 Ge at 1.61 Å. Of the host's atoms, these have drawn apart: Ge–Se from 2.52 to 3.60 Å. The sheet bends by 0.2 Å across the cell."}]}], "lowest_neutral_shapes_of_the_search": [{"method": "r²SCAN+rVV10, roughly, in the small cell", "above_the_lowest_eV": 0.0, "net_spin_μB": 1, "structure": "One H lies 1.57 Å beyond the sheet's outer plane of atoms, in line with a site of Ge along the normal, with 1 Ge at 1.58 Å."}, {"method": "r²SCAN+rVV10, roughly, in the small cell", "above_the_lowest_eV": 0.04, "net_spin_μB": 1, "structure": "One H lies 0.65 Å beyond the sheet's outer plane of atoms, in line with a site of Se on the sheet's far side along the normal, with 1 Ge at 1.55 Å."}, {"method": "r²SCAN+rVV10, roughly, in the small cell", "above_the_lowest_eV": 0.37, "net_spin_μB": 1, "structure": "One H lies 0.43 Å beyond the sheet's outer plane of atoms, bridging two atoms, with 2 Ge at 1.80 and 1.86 Å."}, {"method": "r²SCAN+rVV10, roughly, in the small cell", "above_the_lowest_eV": 0.47, "net_spin_μB": 1, "structure": "One Ge lies 1.09 Å inwards and 0.76 Å sideways from a site of Ge, with 1 H at 1.53 Å, 2 Se at 2.40 and 2.43 Å and 1 Ge at 2.50 Å. From it, that site's other neighbours are 1 Se at 3.75 Å. One Se lies 0.61 Å outwards and 0.94 Å sideways from a site of Se, with 3 Ge at 2.40, 2.62 and 2.67 Å. From it, that site's other neighbours are 1 Ge at 3.53 Å. One H lies 0.06 Å outwards and 0.59 Å sideways from a site of Ge, with 1 Ge at 1.53 Å. Those two sites are 2.53 Å apart."}], "run_times": ["r²SCAN+rVV10 single point in our DFT code (48 atoms): 20 s on 4 vCPUs (AMD EPYC).", "r²SCAN+rVV10 rough relaxations of the search, up to eight in turn, in our DFT code, 18 runs (49 atoms): 135 to 8,181 s each on 4 vCPUs (AMD EPYC, Intel Xeon).", "relaxations with a learned potential, and not DFT (49 atoms): 14 s on one shared H100.", "relaxations with the learned potential PET-MAD, and not DFT (49 atoms): 142 s on 16 vCPUs (AMD EPYC).", "r²SCAN+rVV10 single point in our DFT code, 5 runs (100 to 101 atoms): 56 to 205 s each on 16 vCPUs (AMD EPYC, Intel Xeon).", "r²SCAN+rVV10 relaxation in our DFT code, 11 runs (101 atoms): 107 to 559 s each on 16 vCPUs (AMD EPYC, Intel Xeon).", "HSE06 single point in our DFT code (100 atoms): 16 s on one H200.", "HSE06 relaxation in our DFT code, 11 runs (101 atoms): 14 to 37 s each on one H200.", "HSE06 search for a lower electronic state in our DFT code, 3 runs (101 atoms): 37 to 47 s each on one H200.", "r²SCAN+rVV10 search for a lower electronic state in our DFT code, 5 runs (101 atoms): 144 to 560 s each on 16 vCPUs (AMD EPYC, Intel Xeon).", "screened hybrid single point in our DFT code (100 atoms): 41 s on one H200.", "screened hybrid single point with a search for a lower electronic state in our DFT code, 3 runs (101 atoms): 53 to 126 s each on one H200.", "rev-vdW-DF2 single point in our DFT code (100 atoms): 39 s on 16 vCPUs (AMD EPYC).", "rev-vdW-DF2 relaxation with a search for a lower electronic state in our DFT code, 3 runs (101 atoms): 74 to 604 s each on 16 vCPUs (AMD EPYC, Intel Xeon).", "r²SCAN+rVV10 spin–orbit single point in our DFT code (100 atoms): 13 s on one H200.", "r²SCAN+rVV10 spin–orbit single point with a search for a lower electronic state in our DFT code, 3 runs (101 atoms): 13 to 35 s each on one H200.", "HSE06 search for a lower electronic state in our DFT code, in which at least one calculation stopped for want of memory, 2 runs (101 atoms): 921 to 2,093 s each on 16 vCPUs (AMD EPYC, Intel Xeon).", "HSE06 search for a lower electronic state in our DFT code, 2 runs (101 atoms): 673 to 2,684 s each on 60 vCPUs (AMD EPYC, Intel Xeon)."]}